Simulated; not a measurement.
{"formula": "CuNiSnS4", "space_group": "Imma", "property": "orbital make-up of the electronic states", "method": {"name": "r²SCAN, with Löwdin's projections of the states", "program": "our DFT code", "known_error": "In our tests on 61 crystals, our DFT code and VASP agreed within 0.05 eV on a centre and 1 point on a share nine times in ten, but another choice of orbitals often changes a share by 10 to 60% of itself, and typically moves a centre by 0.1 eV, or by 0.3 for an early metal's d and 0.7 for a metal's p."}, "notes": ["Our DFT code projects the states on free atoms' orbitals, made orthogonal by Löwdin's method, and our own script averages over energy, so counts and shares are approximate.", "A shell's centre is the mean energy of the middle 80% of its filled states, over all its element's atoms, and its marks are the means around their 10% and 90% points. Its count includes its share of the bonds, so a formally empty shell has one too.", "Energies are from the Fermi level, and states are counted down to −12 eV, or −17 for Sn 5s, Sn 5p and S 3p. A shell may have gaps between its marks, so its centre is a mean and needn't be a level. Weight in a distant band can pull a mark far out, and the centre too.", "Densities of states are of both spins, and are converged to about 5%, except beside narrow peaks and in dips. Those at the Fermi level are averaged over about 0.1 eV, so beside a steep edge they take in its tail.", "The rest of the states lies in shells that aren't named, such as most elements' outer s, or in no orbital, as between the atoms. Most metals' empty p shells aren't projected on, so their neighbours' counts and shares take in part of that weight.", "These states are calculated without spin–orbit coupling, which would split Sn 5p.", "The remaining notes are on the crystal's structure and ground state.", "Without a U, r²SCAN can turn an insulating sulfide or selenide with moments into a metal, as r²SCAN did GaV₄S₈ in our tests, though most such metals had no gap in HSE06 either.", "r²SCAN can give a metal moments that are too large, or that the real one lacks, and can choose the wrong order."], "structure": {"cell": {"a": 7.091, "b": 7.237, "c": 9.963}, "sites": [["Cu", "4e", 0, 0.25, 0.6343], ["Ni", "4c", 0.25, 0.25, 0.25], ["Sn", "4a", 0, 0, 0], ["S", "8h", 0, 0.024, 0.2521], ["S", "8i", 0.2474, 0.25, 0.4852]], "relaxed_in": "r²SCAN", "starting_structure": "a calculated one from the Alexandria database"}, "values": {"filled_shells": {"Cu 3d": {"electrons_per_atom": 9.6, "centre_eV": -2.21, "lower_mark_eV": -3.9, "upper_mark_eV": -0.9}, "Ni 3d": {"electrons_per_atom": 8.5, "centre_eV": -2.71, "lower_mark_eV": -4.6, "upper_mark_eV": -1.4}, "Sn 5s": {"electrons_per_atom": 1.2, "centre_eV": -8.6, "lower_mark_eV": -14.7, "upper_mark_eV": -4.0}, "Sn 5p": {"electrons_per_atom": 2.0, "centre_eV": null, "lower_mark_eV": null, "upper_mark_eV": -2.2}, "S 3p": {"electrons_per_atom": 4.7, "centre_eV": -3.54, "lower_mark_eV": -6.2, "upper_mark_eV": -0.9}}, "states_at_the_fermi_level_per_eV_per_atom": 0.28, "mean_states_per_eV_per_atom_in_ranges_from_the_fermi_level": {"−1.5 to 0 eV": 0.66, "−0.3 to 0 eV": 0.25, "0 to 0.3 eV": 0.3, "0 to 1.5 eV": 0.28}, "shares_at_the_fermi_level_percent": {"S 3p": 62, "Ni 3d": 18, "Cu 3d": 14, "Sn 5p": 1, "Sn 5s": 1, "the rest": 4}, "states_at_the_fermi_level_per_eV_per_atom_of_its_element": {"Cu 3d": 0.27, "Ni 3d": 0.36, "Sn 5s": 0.01, "Sn 5p": 0.023, "S 3p": 0.3}}, "ground_state": {"method": "r²SCAN", "program": "our DFT code", "energy_above_hull_meV_per_atom": 26, "magnetic_order": "ferromagnetic"}, "notes_on_the_results": {"notes": ["Part of Sn 5p lies far down, among the s bands, which pull its lower mark down to −13.9 eV, and can pull its centre too, which comes out at −7.11 eV, so neither is given as a value.", "Within 1.5 eV of the Fermi level the density of states, per eV and atom and averaged over about 0.1 eV, is highest (0.90) at the lower end of that range. Within 1.5 eV of the Fermi level it is lowest (0.054) at +0.55 eV."]}, "run_times": {"this_property": ["Our DFT code, r²SCAN single point with density of states (14 atoms, 7×7×7 k-mesh, 13×13×13 k-mesh for the density of states, spin-polarised): 2.3 min on 16 vCPUs (AMD EPYC)."]}}